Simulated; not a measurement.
{"formula": "Ir2S3", "space_group": "Pbcn", "property": "a structure, formation energy and energy above competing phases from up to four learned potentials", "method": {"name": "a look by learned potentials, starting from the crystal as relaxed in r²SCAN", "program": "UPET 0.3.1; MACE 0.3.16; ASE 3.30", "run_in": "the learned potential PET-MAD", "as_run": ["Learned potentials relaxed the crystal again, with its symmetry kept, so the structure and all values here come from their relaxations and not from DFT's. They give no moments and no gap. This is PET-MAD's structure."], "in_general": "Up to four learned potentials, and not DFT, relax the crystal, its elements and its likeliest competing phases: PET-MAD 1.6 and PET-OMATPES, which learned r²SCAN, and PET-OMat and MACE-MPA-0, which learned PBE. The first that suits it gives the values. None has dispersion or tells magnetic orders apart. For nine in ten dense, nonmagnetic crystals, volume was within 1% of r²SCAN's, and energy above competing phases within 25 meV per atom. ASE relaxes each structure, and our own scripts compare their energies. A gas is taken as a solid, with a fixed correction to r²SCAN's gas in the potentials that learned that functional."}, "notes": ["potential | learned from | space group | volume (Å³ per atom) | formation energy (eV per atom) | height above the lowest mixture (meV per atom) | height above the formula's lowest other listed structure (meV per atom)", "Fixed settings of the potentials' relaxations of a crystal and its competing phases, unless a run says otherwise: BFGS moves the atoms and the cell together, in steps of up to 0.15 Å, until the forces are under 0.003 eV/Å or ten energies in a row lie within 0.04 meV per atom. It stops after 300 steps, or fewer in a cell of over 20 atoms, and has then settled only if its energy moved by under 2 meV per atom in the last fifth of those steps."], "values": {"volume_in_a_learned_potential_at_its_own_relaxed_structure_in_Å³_per_atom": 15.87, "formation_energy_in_a_learned_potential_at_its_own_relaxed_structures_in_eV_per_atom": -0.515, "energy_above_competing_phases_in_a_learned_potential_at_its_own_relaxed_structures_in_meV_per_atom": -23}, "structure": {"cell": {"a": 8.502, "b": 6.027, "c": 6.167}, "sites": [["Ir", "8d", 0.1078, 0.2493, 0.0297], ["S", "4c", 0, 0.5452, 0.25], ["S", "8d", 0.1502, 0.1093, 0.391]], "relaxed_in": "r²SCAN", "starting_structure": "a calculated one from the Materials Project"}, "notes_on_the_results": {"notes": ["Learned potentials relaxed the crystal again, with its symmetry kept, so the structure and all values here come from their relaxations and not from DFT's. They give no moments and no gap. This is PET-MAD's structure.", "Relaxed Ir₂S₃: space group Pbcn, 20 atoms in the primitive cell, 15.87 Å³ per atom, 10.06 g/cm³", "{\"group\": \"Pbcn\", \"cell\": {\"a\": 8.522, \"b\": 6.054, \"c\": 6.151}, \"sites\": [[\"Ir\", \"8d\", 0.1079, 0.2491, 0.0303], [\"S\", \"4c\", 0, 0.5443, 0.25], [\"S\", \"8d\", 0.1504, 0.1095, 0.3925]]}", "Neighbours: Ir has 6 S at 2.32 to 2.42 Å [IrS₆ octahedron, angles 78 to 109°]. S1 has 4 Ir (2 at 2.32 and 2 at 2.42 Å). S2 has 4 Ir (1 at 2.36, 1 at 2.39 and 2 at 2.41 Å). The shortest Ir–Ir distance is 3.27 Å.", "PET-MAD | r²SCAN | Pbcn | 15.87 | −0.515 | −23 | −6", "PET-OMATPES | r²SCAN | Pbcn | 15.86 | −0.486 | −25 | −2", "PET-OMat | PBE | Pbcn | 16.06 | −0.355 | 4 | 17", "MACE-MPA-0 | PBE | Pbcn | 16.36 | −0.292 | 27 | 3", "Each potential's energies are on its own scale. It relaxed the elements too, and the listed phases that were likeliest to compete: 2 compounds of other formulas and one other structure of this formula. In PET-MAD the energy above these competing phases is −23 meV per atom, which is the height above the mixture.", "In PET-MAD, PET-OMATPES and PET-OMat, the lowest mixture is 70% Ir₃S₄ (structure by analogy, space group C2/m) and 30% IrS₂ (from the Materials Project, space group Pnma), by atoms. In MACE-MPA-0, it is 90% IrS₂ (from the Materials Project, space group Pnma) and 10% elemental Ir (space group Fm-3m), by atoms. In each potential, the formula's lowest other listed structure is Ir₂S₃ (from the Materials Project, space group R-3c).", "Relaxing the crystal took 10 steps in PET-MAD, 9 steps in PET-OMATPES (from PET-MAD's result), 10 steps in PET-OMat and 11 steps in MACE-MPA-0."]}, "run_times": {"this_calculation": ["The learned potentials MACE-MPA-0, PET-MAD, PET-OMat and PET-OMATPES, relaxation in each, 8 runs: from 18 s (20 atoms) to 1.9 min (32 atoms) on 4 vCPUs, summing to 5.0 min."]}}